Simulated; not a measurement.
{"series": "Al(CH3)* → Al* + CH3* on Al₃Ta(110)", "what_changes": "the layer that covers the face", "about": "These values are gathered from the members' own records, and the series may have further members that aren't given here. A pair of members is compared in the methods that have both. The methods disagree on it if two put it in opposite orders, each by more than any stated margin, and it's otherwise too close to tell if one is within that margin. Signs are counted likewise. A percentage is null where the mean size is within the margin. Agreement between methods doesn't show that they're right.", "quantities": [{"quantity": "the top above the reactants, in eV", "methods_and_checks": ["Plane-wave PAW DFT. rev-vdW-DF2 made the structures and vibrations, from starts that learned potentials proposed, and r²SCAN+rVV10, optB88-vdW and RPBE are single points on those structures. optB88-vdW is close kin to rev-vdW-DF2, so their agreement shows little. RPBE has no dispersion, so it binds large fragments too weakly, to the slab and to each other. A star marks what is adsorbed. Energies are electronic, with no zero-point energy unless they say so. PET-MAD ran with D3 dispersion. A covered cell keeps its whole layer, and no barrier to getting through that is counted. Against 15 barriers of small molecules on Ru, Rh, Ir and NiAl, derived from measurements (three are those of functionals that match molecular beams, one of them RPBE), the mean absolute error was 0.41 eV (46% of the mean size) in rev-vdW-DF2, 0.50 (55%) in r²SCAN+rVV10, 0.35 (39%) in optB88-vdW and 0.16 (18%) in RPBE. On average rev-vdW-DF2 put the 7 from the gas 0.56 eV (77%) too low, the 5 splittings on the surface 0.29 eV (31%) too low and the 3 recombinations 0.28 eV (22%) too high. In rev-vdW-DF2, 29 differences between them of over 0.2 eV (0.87 on average) were 58% off, and 86% had the right sign. So rev-vdW-DF2 missed our pass mark (0.2 eV and 25%, with differences under 50% off and 85% right in sign). RPBE met it. Trends between faces are barely tested. No measured case had a halogen, a precursor or a large ligand, or was on Mo or a silicide. That check is of clean faces. Among spectators only two values were checked, water's binding among O on Ru and CO's barrier to burning among O on Rh (with 0.44 of a layer, against the measured 0.5), and the mean absolute error was 0.18 eV (20% of the mean size) in rev-vdW-DF2, 0.33 (37%) in r²SCAN+rVV10, 0.18 (21%) in optB88-vdW and 0.27 (30%) in RPBE. These are too few for a pass."], "members": [{"member": "none", "rev-vdW-DF2": 0.55, "r²SCAN+rVV10": 0.65, "optB88-vdW": 0.56, "RPBE": 0.62}, {"member": "C*, 13 in the cell, or 9.3 a nm²", "note": "Its own record lists doubts. ", "rev-vdW-DF2": 0.01, "r²SCAN+rVV10": -0.15, "optB88-vdW": 0.1, "RPBE": 0.38}, {"member": "Al*, 24 in the cell, or 17.2 a nm²", "note": "Its own record lists doubts.", "rev-vdW-DF2": 0.75, "r²SCAN+rVV10": 0.9, "optB88-vdW": 0.7, "RPBE": 1.0}], "agreement": {"margin": 0.05, "all methods but RPBE": {"on_each_member's_sign": {"agree": 2, "disagree": 1}, "on_each_pair's_order": {"agree": 3, "disagree": 0}}, "all methods": {"on_each_member's_sign": {"agree": 2, "disagree": 1}, "on_each_pair's_order": {"agree": 3, "disagree": 0}}, "r²SCAN+rVV10 against rev-vdW-DF2": {"on_each_member's_sign": {"agree": 2, "disagree": 0, "too_close_to_tell": 1}, "on_each_pair's_order": {"agree": 3, "disagree": 0}, "mean_difference": 0.03, "mean_absolute_difference_as_percent_of_the_mean_size": 31.3, "mean_absolute_difference_in_changes_between_members_as_percent_of_their_mean_size": 41.9}, "optB88-vdW against rev-vdW-DF2": {"on_each_member's_sign": {"agree": 2, "disagree": 0, "too_close_to_tell": 1}, "on_each_pair's_order": {"agree": 3, "disagree": 0}, "mean_difference": 0.0167, "mean_absolute_difference_as_percent_of_the_mean_size": 11.5, "mean_absolute_difference_in_changes_between_members_as_percent_of_their_mean_size": 18.9}, "RPBE against rev-vdW-DF2": {"on_each_member's_sign": {"agree": 2, "disagree": 0, "too_close_to_tell": 1}, "on_each_pair's_order": {"agree": 3, "disagree": 0}, "mean_difference": 0.23, "mean_absolute_difference_as_percent_of_the_mean_size": 52.7, "mean_absolute_difference_in_changes_between_members_as_percent_of_their_mean_size": 40.5}}}]}